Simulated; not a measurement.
{"formula": "Sr2Cu4SnSb3", "space_group": "P-4m2", "property": "Mössbauer parameters", "of": {"nucleus": "119Sn"}, "method": {"name": "r²SCAN", "program": "dft", "known_error": "In our tests its isomer shifts missed 27 measured ones by 0.12 mm/s on average, and its splittings were typically a quarter off, and too large for tin(II)."}, "notes": ["The parameters are for atoms at rest. Velocities are for the γ ray of 23.87 keV. The splitting has the sign of eQVzz, for the excited level's tabulated quadrupole moment Q of −132 mb (Stone, IAEA, INDC(NDS)-0833, 2021).", "The isomer shift is against CaSnO₃ or SnO₂, from the density at the nucleus by a straight line that is fitted to the measured shifts of 27 sites. How well it ranks similar crystals hasn't been tested.", "Spin–orbit coupling is left out, which can move the gradients at and beside Sn and Sb. In our tests it moved some heavy elements' by next to nothing, and Bi's in Bi₂Se₃ by over half."], "values": {"sites": {"Sn": {"isomer_shift_mm_per_s": 2.3, "quadrupole_splitting_mm_per_s": 2.02, "Vzz_1e21_V_per_m2": -24.4, "asymmetry": 0, "Vzz_axis": "along c"}}}, "structure": {"cell": {"a": 4.516, "c": 10.917}, "sites": [["Sr", "2g", 0, 0.5, 0.2373], ["Cu", "1a", 0, 0, 0], ["Cu", "1b", 0.5, 0.5, 0], ["Cu", "2g", 0, 0.5, 0.6355], ["Sn", "1c", 0.5, 0.5, 0.5], ["Sb", "1d", 0, 0, 0.5], ["Sb", "2g", 0, 0.5, 0.8711]], "relaxed_in": "r²SCAN", "starting_structure": "a calculated one from the Alexandria database"}, "ground_state": {"method": "r²SCAN", "program": "dft", "energy_above_hull_meV_per_atom": 14, "magnetic_order": "none"}, "notes_on_the_results": {"notes": ["By Löwdin's projections, Sn's valence shell holds 1.56 s and 2.88 p electrons, of which the p orbital along the axis of Vzz holds 1.22 electrons, and the two across it 0.83 each on average. These counts move charge from anions to cations, so they compare only between sites with like neighbours, and to about 0.03 electron. In our tests such counts followed large changes of a gradient, but not always those of about 10%. In a few test crystals an s electron was worth about +3.6 mm/s of shift, and a p electron −0.4."]}, "run_times": {"this_property": ["r²SCAN single point with electric field gradients (10 atoms, 1,690 k-points): 34 s on 16 vCPUs (AMD EPYC).", "r²SCAN single point with electric field gradients (10 atoms, 784 k-points): 65 s on 4 vCPUs (AMD EPYC).", "r²SCAN single point (10 atoms, 384 k-points): 48 s on 4 vCPUs (AMD EPYC).", "Together these used 17 vCPU-minutes."]}}